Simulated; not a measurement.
{"formula": "NaYRuH6", "space_group": "F-43m", "property": "point defect", "of": {"defect": "Na vacancy"}, "method": {"name": "HSE06 supercell at one k-point, with the atoms held where r²SCAN left them after a search in PBEsol, and corrected for its size", "program": "VASP 6.6.1, with our DFT code for the band gap and the permittivities, and pydefect 0.10.1 for the correction"}, "notes": ["Charges from +1 to −1 were calculated, in a supercell of 72 atoms whose images lie 9.9 Å apart. There, at one mean-value k-point, away from Γ, VASP relaxed eight defect structures with PBEsol, and then, with r²SCAN, the best at each charge that the defect held. A relaxation stops, often at its first step in the second functional, once it is predicted to gain under 4 meV more in the first or 8 meV in the second, and that gain is counted. One that runs out of steps may have up to 50 meV left. The size correction (after Kumagai and Oba) uses a static permittivity of 11.8.", "Only the nearest neighbours are listed, so longer bonds may be left out.", "In such a compound of Ru, HSE06's gap may be too wide as well as too narrow, and the levels' depths err with it.", "The remaining notes are on the crystal's structure and ground state.", "The gap in r²SCAN is typically 20 to 30% too narrow, by our tests."], "caution": "Some of these results are doubtful; see the notes after them.", "values": {"host_band_gap_eV": 3.95, "stable_charges": null, "transition_levels": [{"charges": "+1/-1", "above_valence_band_eV": null, "below_conduction_band_eV": null}]}, "structure": {"cell": {"a": 6.994}, "sites": [["Na", "4a", 0, 0, 0], ["Y", "4b", 0.5, 0.5, 0.5], ["Ru", "4c", 0.25, 0.25, 0.25], ["H", "24g", 0.0075, 0.25, 0.25]], "relaxed_in": "r²SCAN", "starting_structure": "a calculated one, made by putting other elements into a structure from the Materials Project or the Crystallography Open Database and relaxing it with the learned potential PET-OMat"}, "ground_state": {"method": "r²SCAN", "program": "our DFT code", "energy_above_hull_meV_per_atom": 0, "magnetic_order": "none"}, "notes_on_the_results": {"notes": ["VASP then ran HSE06 on three of the defect's structures and on the perfect cell, with the atoms held. Those are the states that were stable in r²SCAN or might become so, and the hybrid hasn't tested any other charge. The valence-band top is the perfect cell's highest level, moved by r²SCAN's step from its k-point to the true top, and the gap of 3.9 eV is HSE06's by our DFT code.", "The study in r²SCAN has these doubts. At a charge of +1, but for the move of the valence-band top to HSE06's, holes are bound hardly more deeply than in the perfect crystal, if at all, and may lie on the host. So that charge isn't counted. With the Fermi level at the valence-band top, Y on Na's site and a distant vacancy of Y together cost 3.5 eV less, so there this vacancy may turn into such a pair. Whether a charge more positive than −1 is stable isn't known, since that turns on an energy that this method can't give. The hybrid ran only on its structures, so a level beside a charge of +1 isn't settled here either.", "As the Fermi level rises through the gap, the defect's charge seems to go from +1 to −1. (+1/−1) isn't settled, and came out 1.24 eV above the valence-band top and 2.71 eV below the conduction-band bottom. It takes more than one electron at once (negative U), and there the charge 0 lies 0.16 eV higher.", "Counting from the valence-band top, the study from r²SCAN's energies, in the same gap, has (+1/−1) at 1.25 eV. Not all of that study's levels are settled.", "At a charge of −1, its 12 nearest H (at first 2.47 Å away) move by under 0.05 Å on average. At a charge of +1, one H atom nearby moves 2.3 Å, and then has 1 H at 1.44 Å and 1 Ru at 1.61 Å."], "on_the_method": {"known_error": "This sort of defect wasn't checked systematically, but donors' levels deeper than 0.1 eV were 0.3 eV from measured ones on average, and anion vacancies' 0.5 eV."}}, "run_times": {"this_property": ["Our DFT code, r²SCAN single point (9 atoms, 5×5×5 k-mesh): 5 s on 4 vCPUs (Intel Xeon).", "Our DFT code, HSE06 single point with band energies (9 atoms, 5×5×5 k-mesh, bands at 3 k-points): 11 s on 16 vCPUs (Intel Xeon).", "Our DFT code, r²SCAN single point with band energies (9 atoms, 6×6×6 k-mesh, bands at 4 k-points): 8 s on 4 vCPUs (Intel Xeon).", "Our DFT code, r²SCAN DFPT Γ-point phonons, permittivity and Born charges with their ground state (9 atoms, 6×6×6 k-mesh, further k-points of its own for the field's response): 20 s on 16 vCPUs (Intel Xeon).", "pydefect, finite-size charge corrections, 9 runs: 2 to 3 s each on 4 vCPUs, summing to 21 s.", "Its runs, timed or not, include those on the perfect crystal, and the semilocal search for the defect's structures."]}}